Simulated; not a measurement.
{"formula": "CsRbSnTeS2", "space_group": "C2/m", "property": "lattice thermal conductivity", "of": {"temperature_K": 300}, "method": {"name": "the phonons' Boltzmann equation with three-phonon, four-phonon and isotope scattering, and wave-like tunnelling between branches, on forces from r²SCAN+rVV10", "program": "The DFT code, phono3py 4.13 and FourPhonon 1.3, with our own scripts for the force constants", "known_error": "In our test of r²SCAN near 300 K on 7 crystals with such strongly damped phonons, it was typically a factor of 1.4 from the measured value, and mostly too low."}, "notes": ["Cs and Rb are ordered here on sites with like surroundings, over which a real sample may mix them at random. The conductivity is the ordered model's. Scattering by disorder is left out, so the disordered alloy's may be several times lower, above all where it mixes unlike masses.", "The conductivity is a mean over directions, for the perfect lattice as it is at 0 K, whether or not that survives to this temperature.", "The force constants were fitted to the forces in 118 randomly displaced supercells, with Born charges found by perturbation theory with r²SCAN.", "The strongest bonds set the cubic forces' share, which says little of a loosely held atom.", "The carriers' medians are weighted by the heat that each mode carries, and that of the free path needn't be the product of the other two. These medians follow whichever modes still carry the heat, so more scattering can raise them.", "Branches are counted from the lowest at each wavevector.", "The phonons' mesh has 770 wavevectors, and a listed mode's share of the heat is that of all its equivalent wavevectors together. The modes nearest Γ also stand for the longer waves that the mesh misses, so their shares, and those of the lowest frequencies, depend on the mesh. The four-phonon rates are sampled at random, so the lifetime and share of a mode that is scattered mostly that way can be far off.", "Tunnelling between branches is in the conductivity, and is left out of the shares of the heat and of the medians.", "Wavevectors q are in the reciprocal axes of the conventional cell.", "The values leave out spin–orbit coupling.", "The remaining notes are on the crystal's structure and ground state.", "The gap in r²SCAN+rVV10 is typically 20 to 30% too narrow, by our tests."], "caution": "Some of these results are doubtful; see the notes after them.", "structure": {"cell": {"a": 14.398, "b": 7.273, "c": 10.6, "beta": 126.8}, "sites": [["Cs", "4i", 0.2262, 0, 0.8568], ["Rb", "4i", 0.4272, 0, 0.6357], ["Sn", "4i", 0.123, 0, 0.19], ["Te", "4i", 0.1076, 0, 0.4294], ["S", "4g", 0, 0.2496, 0], ["S", "4i", 0.305, 0, 0.2403]], "relaxed_in": "r²SCAN+rVV10", "starting_structure": "a calculated one from the Open Quantum Materials Database"}, "values": {"conductivity_W_per_m_K": 0.52, "conductivity_by_axis_W_per_m_K": {"a": 0.46, "b": 0.65, "c": 0.41}, "principal_conductivities_W_per_m_K": [0.41, 0.5, 0.65], "isotopically_pure_conductivity_W_per_m_K": 0.52, "conductivity_in_100_nm_grains_W_per_m_K": 0.47, "conductivity_by_axis_within_one_100_nm_grain_W_per_m_K": {"a": 0.41, "b": 0.59, "c": 0.37}, "frequency_below_which_heat_is_carried_in_100_nm_grains_cm-1": {"50%": 25, "90%": 79}, "percent_of_heat_by_the_lowest_three_branches_in_100_nm_grains": 59, "lattice_thermal_diffusivity_mm2_per_s": 0.48, "isochoric_heat_capacity_MJ_per_m3_K": 1.07, "heat_carriers": {"median_free_path_nm": 6.4, "median_speed_km_per_s": 1.6, "median_lifetime_ps": 3.8, "percent_of_heat_capacity_that_carries_half_the_heat": 1.5}, "frequency_below_which_heat_is_carried_cm-1": {"50%": 23, "90%": 71}, "percent_of_heat_by_frequency_cm-1": {"0 to 50": 84, "50 to 100": 9, "100 to 150": 0, "150 to 200": 0, "200 to 250": 0, "250 to 300": 3, "over 300": 3}, "percent_of_heat_by_branch": {"1": 20, "2": 27, "3": 17, "4": 7, "5": 3, "6": 3, "7 to 36": 23}, "modes_that_carry_the_most_heat": [{"branch": 2, "at": "q = (0, 0, 1/7)", "equivalent_wavevectors": 2, "frequency_cm-1": 10, "speed_km_per_s": 2.5, "lifetime_ps": 28, "percent_of_heat": 2.2}, {"branch": 2, "at": "q = (0, 1/11, 1/7)", "equivalent_wavevectors": 4, "frequency_cm-1": 13, "speed_km_per_s": 2.7, "lifetime_ps": 12, "percent_of_heat": 1.8}, {"branch": 3, "at": "q = (1/5, 1/11, −1/7)", "equivalent_wavevectors": 4, "frequency_cm-1": 15, "speed_km_per_s": 2.2, "lifetime_ps": 19, "percent_of_heat": 1.7}, {"branch": 2, "at": "q = (1/5, 1/11, 0)", "equivalent_wavevectors": 4, "frequency_cm-1": 13, "speed_km_per_s": 2.6, "lifetime_ps": 12, "percent_of_heat": 1.6}, {"branch": 3, "at": "q = (1/5, 0, −1/7)", "equivalent_wavevectors": 2, "frequency_cm-1": 13, "speed_km_per_s": 2.8, "lifetime_ps": 15, "percent_of_heat": 1.3}, {"branch": 3, "at": "q = (0, 1/11, 0)", "equivalent_wavevectors": 2, "frequency_cm-1": 12, "speed_km_per_s": 2.9, "lifetime_ps": 16, "percent_of_heat": 1.3}, {"branch": 1, "at": "q = (0, 1/11, 1/7)", "equivalent_wavevectors": 4, "frequency_cm-1": 11, "speed_km_per_s": 2.3, "lifetime_ps": 11, "percent_of_heat": 1.2}, {"branch": 2, "at": "q = (1/5, 0, 0)", "equivalent_wavevectors": 2, "frequency_cm-1": 7, "speed_km_per_s": 1.7, "lifetime_ps": 34, "percent_of_heat": 1.2}], "heat_capacity_weighted_anharmonic_linewidth_percent_of_frequency": 6.6, "cubic_forces_at_classical_thermal_displacements_percent_of_harmonic": 22, "four_phonon_percent_of_heat_carrying_phonons_scattering": 22, "tunnelling_percent_of_conductivity": 23}, "ground_state": {"method": "r²SCAN+rVV10", "program": "dft", "energy_above_hull_meV_per_atom": 1, "magnetic_order": "none"}, "notes_on_the_results": {"notes": ["The direction of the lowest principal value lies 3° from c.", "The conductivity would be 27% higher without four-phonon scattering, and 1% lower in the relaxation-time approximation.", "Our own correction for the longest sound waves, which phono3py's mesh samples poorly, gives 7% of the conductivity.", "The grains' walls are taken to scatter every phonon. The conductivity in grains includes 0.12 W/(m K) of tunnelling, which was calculated again with the walls' scattering added to the modes' widths. The values by axis within one grain include tunnelling.", "Tunnelling isn't calculated again for the mean values without four-phonon scattering and with one isotope of each element, but is held at 0.12 W/(m K).", "By the fitted force constants, the lowest optical mode at Γ is 22 cm⁻¹, moving the atoms mostly along b, with 54% of its kinetic energy on Te and 34% on Rb; and the lowest mode of the waves that double the cell, at the zone-boundary point q = (1, 0, 0), is 9 cm⁻¹, moving the atoms mostly along b, with 55% of its kinetic energy on Te and 31% on Rb. Under 40 cm⁻¹ the fit can be off by tens of cm⁻¹, and can hide a weak instability. A mode can be low because its atoms are heavy, so these shares needn't show which atom is held most loosely.", "At 300 K its phonons are strongly damped. Heat then also shifts their frequencies, which is left out, and can change the value by a third or more.", "In its harmonic spectrum, by frozen waves, a mode at Γ or on the zone's boundary is too soft, beside the calculation's noise, to be sure of its frequency or that it's real."]}, "run_times": {"this_property": ["Drawing of randomly displaced supercells: 2 s on 4 vCPUs (AMD EPYC).", "r²SCAN+rVV10 single point, 122 runs: from 5 s (36 atoms, 4 k-points) to 1.8 min (60 atoms, 9 k-points) on 16 vCPUs, summing to 30 min.", "r²SCAN DFPT permittivity and Born charges with their ground state (12 atoms, 36 k-points, further k-points of its own for the field's response): 37 s on 16 vCPUs (Intel Xeon).", "phono3py and FourPhonon, phonon Boltzmann transport with three-phonon scattering and randomly sampled four-phonon processes, after a fit of force constants to given forces (12 atoms, 770 three-phonon q-points): 8.4 min on 16 vCPUs (Intel Xeon).", "Together these used 10 vCPU-hours."]}}